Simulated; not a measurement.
{"formula": "ZrCd", "space_group": "P4/nmm", "property": "optical response and colour of a metal", "method": {"name": "r²SCAN", "program": "dft", "known_error": "In our tests on 21 metals, its reflectance near 633 nm missed the measured one by 4 percentage points in the median, but by 19 to 28 in copper, TiN and AuAl₂, and in an earlier test by 38 in VN."}, "notes": ["The spectrum is that of independent particles, without local fields or spin–orbit coupling. The free electrons' damping isn't calculated, but taken as 0.1 eV. The transitions between bands are smeared by 0.1 eV, and their lifetimes, which would smooth peaks and dips, are left out.", "A reflectance is a flat surface's at normal incidence, and the colour is that of its mirror reflection in daylight. They and ε are means over polarisations. The film is free-standing and has that mean ε, and the sunlight is AM1.5G. The sphere is far smaller than the wavelength, and a value for a range is a mean over photon energy. The dip is the lowest clear local minimum from 390 to 750 nm, and its place is only rough.", "The lowest plasmon is taken as the first energy at which ε₁ rises through zero with an ε₂ under 2, or under 5 if that zero is sharp. The strongest peak of energy loss can lie far higher. Over 8 eV ε₁ often grazes zero, so the plasmon can be many eV wide, and another zero could have counted. Its energy hasn't been tested against measurement.", "The remaining notes are on the crystal's structure and ground state.", "A real form can lie above another if it is made at high pressure or temperature. DFT can also misrank two forms, as r²SCAN puts rutile above anatase, and hcp Co above bcc."], "structure": {"origin_choice": 2, "cell": {"a": 3.141, "c": 8.846}, "sites": [["Zr", "2c", 0.25, 0.25, 0.1292], ["Cd", "2c", 0.25, 0.25, 0.617]], "relaxed_in": "r²SCAN", "starting_structure": "a calculated one from the Materials Project"}, "values": {"unscreened_plasma_energy_of_free_electrons_eV": 4.58, "least_unscreened_plasma_energy_over_polarisations_eV": 3.85, "polarisation_of_plasmon_and_onset": "across c", "lowest_plasmon_eV": 12.87, "interband_onset_eV": null, "reflectance_percent": {"450 nm": 53, "550 nm": 58, "633 nm": 54, "650 nm": 54}, "permittivity_at_633_nm": {"ε1": 2.8, "ε2": 24}, "dip_in_reflectance": {"wavelength_nm": 410, "reflectance_percent": 50}, "interband_ε2": {"0.5 eV": 42, "0.75 eV": 41, "1 eV": 37, "1.25 eV": 29, "1.5 eV": 26, "2 eV": 24, "3 eV": 17, "5 eV": 6.0}, "colour_CIELAB": {"L*": 80, "a*": -4, "b*": 3, "C*": 5}, "sunlight_absorbed_by_an_opaque_piece_percent": 40, "daylight_through_a_10_nm_film_percent": 19, "width_of_hyperbolic_range_eV": 0.0, "absorption_of_a_small_sphere_in_water_um2_per_um3": {"400 to 700 nm": 14, "700 to 1350 nm": 5.1}, "mean_interband_ε2_from_800_to_2500_nm": 35}, "ground_state": {"method": "r²SCAN", "program": "dft", "energy_above_hull_meV_per_atom": 10, "magnetic_order": "none"}, "notes_on_the_results": {"notes": ["The free electrons' plasma energy is 4.58 eV (4.9 across c and 3.9 along c). The plasmon is given for light polarised across c, where the crystal conducts best. That polarisation's ε₁ first rises through zero at 1.79 eV, but with an ε₂ of 20 that is too damped to count as a plasmon. The lowest zero that is sharp, or has little loss, is the plasmon at 12.87 eV.", "Up to 8 eV, the mean ε₂ of the transitions between bands has a local peak of 43 at 0.6 eV. For light polarised across c, the ε₂ of the transitions between bands is already over 1 at 0.3 eV, the lowest energy that is looked at, so no onset is given. A clear window, in which it stays under 1 just above the plasmon, is looked for only where the plasmon lies under 5 eV.", "At 633 nm, depending on the polarisation, it reflects 51% across c and 60% along c, a contrast of 8 points by the unrounded values.", "The absorption of a small sphere of it in water has no strong, clear peak between 0.5 and 5 eV, but rises to 80 μm² per μm³ by 5 eV. The sphere's plasmon needs ε₁ near −3.5 and a small ε₂.", "From 2.05 eV to 2.89 eV, ε₁ is negative for one polarisation and positive for another, and that is the widest of several such stretches. But to count as hyperbolic it has to be larger in size than ε₂ in both, and no such range is 0.05 eV wide. Within that stretch it comes nearest at 2.16 eV, where ε is 3.2 + 20i across c and −12 + 35i along c.", "The remaining notes are on the crystal's structure and ground state.", "The crystal lies 10 meV per atom above another structure of this formula, one built by analogy with a form of ZrHg, in space group P4/mmm."]}, "run_times": {"this_property": ["r²SCAN single point with independent-particle optics (4 atoms, 726 k-points, 36 empty bands): 4.5 min on 4 vCPUs (AMD EPYC)."]}}